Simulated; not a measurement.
{"formula": "CuAl2", "space_group": "I4/mcm", "property": "plasma frequency and Fermi velocity", "method": {"name": "r²SCAN", "program": "The DFT code and BoltzTraP2 26.3.1", "known_error": "In our tests on 28 metals, its plasma frequencies missed the measured ones by 13% in the median and were mostly too high, most of all in the magnets Fe and FeSn, at 1.7 and 2.6 times the measured."}, "notes": ["BoltzTraP2 interpolated the bands from 1470 irreducible k-points. The sums over the Fermi surface are at 300 K, without spin–orbit coupling. The plasma frequency is Drude's, unscreened. All electrons are taken to have one mean free path λ, which isn't calculated. Correlations that make electrons heavier are left out.", "The remaining notes are on the crystal's structure and ground state.", "A real form can lie above another if it is made at high pressure or temperature. DFT can also misrank two forms, as r²SCAN puts rutile above anatase, and hcp Co above bcc."], "caution": "Some of these results are doubtful; see the notes after them.", "structure": {"cell": {"a": 5.997, "c": 4.805}, "sites": [["Cu", "4a", 0, 0, 0.25], ["Al", "8h", 0.1593, 0.6593, 0]], "relaxed_in": "r²SCAN", "starting_structure": "a measured one from the Crystallography Open Database"}, "values": {"plasma_frequency_eV": 8.58, "rms_fermi_velocity_1e5_m_per_s": 11.3, "resistivity_times_mean_free_path_1e-16_ohm_m2": 7.94, "lowest_plasma_frequency_eV": 8.38, "highest_plasma_frequency_eV": 8.98, "resistivity_times_mean_free_path_along_best_axis_1e-16_ohm_m2": 7.03, "resistivity_times_mean_free_path_along_worst_axis_1e-16_ohm_m2": 8.49}, "ground_state": {"method": "r²SCAN", "program": "dft", "energy_above_hull_meV_per_atom": 52, "magnetic_order": "none"}, "notes_on_the_results": {"notes": ["The plasma frequency is 8.38 eV in the ab plane and 8.98 along c, with a root mean square of 8.58.", "The resistivity times λ is 8.49 × 10⁻¹⁶ Ω m² in the ab plane and 7.03 along c, with a harmonic mean of 7.94.", "A check of the slopes at some points suggests that the interpolation makes the plasma frequency about 3% too low.", "The remaining notes are on the crystal's structure and ground state.", "The crystal lies 52 meV per atom above another structure of this formula, one from the Materials Project in space group Fm-3m."]}, "run_times": {"this_property": ["r²SCAN single point with band energies, 5 runs (6 atoms, 8×8×8 k-mesh): from 6 s to 17 s (both of those: bands at 320 k-points) on 4 vCPUs, summing to 49 s.", "r²SCAN single point with band energies, 2 runs (6 atoms, 8×8×8 k-mesh): 7 s (bands at 1,470 k-points) and 8 s (bands at 550 k-points) on 16 vCPUs.", "BoltzTraP2, band interpolation and Boltzmann transport, 4 runs (6 atoms, 6 bands): from 14 s (94 irreducible k-points) to 31 s (1,470 irreducible k-points) on 4 vCPUs (AMD EPYC), summing to 75 s.", "Together these used 12 vCPU-minutes."]}}